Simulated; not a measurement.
{"formula": "BaSrIn6", "space_group": "P-6m2", "property": "optical response and colour of a metal", "method": {"name": "r²SCAN", "program": "dft", "known_error": "In our tests on 21 metals, its reflectance near 633 nm missed the measured one by 4 percentage points in the median, but by 19 to 28 in copper, TiN and AuAl₂, and in an earlier test by 38 in VN."}, "notes": ["The spectrum is that of independent particles, without local fields or spin–orbit coupling. The free electrons' damping isn't calculated, but taken as 0.1 eV. The transitions between bands are smeared by 0.1 eV, and their lifetimes, which would smooth peaks and dips, are left out.", "A reflectance is a flat surface's at normal incidence, and the colour is that of its mirror reflection in daylight. They and ε are means over polarisations. The film is free-standing and has that mean ε, and the sunlight is AM1.5G. The sphere is far smaller than the wavelength, and a value for a range is a mean over photon energy.", "The lowest plasmon is taken as the first energy at which ε₁ rises through zero with an ε₂ under 2, or under 5 if that zero is sharp. The strongest peak of energy loss can lie far higher. Over 8 eV ε₁ often grazes zero, so the plasmon can be many eV wide, and another zero could have counted. Its energy hasn't been tested against measurement."], "structure": {"cell": {"a": 7.543, "c": 4.99}, "sites": [["Ba", "1a", 0, 0, 0], ["Sr", "1d", "1/3", "2/3", 0.5], ["In", "3j", 0.5209, 0.4791, 0], ["In", "3k", 0.808, 0.192, 0.5]], "relaxed_in": "r²SCAN", "starting_structure": "a calculated one from the Alexandria database"}, "values": {"unscreened_plasma_energy_of_free_electrons_eV": 4.11, "least_unscreened_plasma_energy_over_polarisations_eV": 3.49, "polarisation_of_plasmon_and_onset": "along c", "lowest_plasmon_eV": 10.28, "interband_onset_eV": null, "reflectance_percent": {"450 nm": 59, "550 nm": 64, "633 nm": 65, "650 nm": 67}, "permittivity_at_633_nm": {"ε1": -11, "ε2": 16}, "interband_ε2": {"0.5 eV": 71, "0.75 eV": 45, "1 eV": 40, "1.25 eV": 28, "1.5 eV": 33, "2 eV": 15, "3 eV": 11, "5 eV": 4.9}, "plasmonic_quality_−ε1/ε2_at_633_nm": 0.69, "colour_CIELAB": {"L*": 83, "a*": -1, "b*": 4, "C*": 4}, "sunlight_absorbed_by_an_opaque_piece_percent": 35, "daylight_through_a_10_nm_film_percent": 27, "width_of_hyperbolic_range_eV": 0.0, "absorption_of_a_small_sphere_in_water_um2_per_um3": {"400 to 700 nm": 16, "700 to 1350 nm": 4.1}, "mean_interband_ε2_from_800_to_2500_nm": 40}, "ground_state": {"method": "r²SCAN", "program": "dft", "energy_above_hull_meV_per_atom": 101, "magnetic_order": "none"}, "notes_on_the_results": {"notes": ["The free electrons' plasma energy is 4.11 eV (3.5 across c and 5.1 along c). The plasmon is given for light polarised along c, where the crystal conducts best. With the transitions between bands, the lowest plasmon lies at 10.28 eV, where that polarisation's ε₁ rises through zero and ε₂, with the free electrons' part, is 0.24.", "For light polarised along c, the ε₂ of the transitions between bands is already over 1 at 0.3 eV, the lowest energy that is looked at, so no onset is given. A clear window, in which it stays under 1 just above the plasmon, is looked for only where the plasmon lies under 5 eV.", "At 633 nm, by axis, ε is −4.6 + 16i across c and −24 + 15i along c. Depending on the polarisation, it reflects 57% across c and 81% along c, a contrast of 25 points by the unrounded values.", "The absorption of a small sphere of it in water has no strong, clear peak between 0.5 and 5 eV, but rises to 110 μm² per μm³ by 5 eV. The sphere's plasmon needs ε₁ near −3.5 and a small ε₂.", "From 1.15 eV to 1.56 eV, ε₁ is negative for one polarisation and positive for another. But to count as hyperbolic it has to be larger in size than ε₂ in both, and no such range is 0.05 eV wide. Within that stretch it comes nearest at 1.36 eV, where ε is 10 + 25i across c and −35 + 41i along c."]}, "run_times": {"this_property": ["r²SCAN single point with independent-particle optics (8 atoms, 324 k-points, 127 bands, k·p interpolation between the k-points): 1.9 min on 4 vCPUs (AMD EPYC)."]}}